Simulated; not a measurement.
{"formula": "Zr3Ti2Co4", "space_group": "C2/m", "property": "Bader charges", "method": {"name": "r²SCAN, with Bader's analysis of the density", "program": "our DFT code", "known_error": "In our tests on over 100 crystals, our DFT code's and VASP's mean charges of an element differed by 0.01 e in the median, and by about 0.3 e at most, in perchlorates, where our DFT code's match a calculation with all the electrons."}, "notes": ["Sites are numbered by element in the order of the structure's list, and are given only where an element's atoms differ by 0.05 e or more.", "A Bader charge is not an oxidation state: in a salt it's usually smaller, and in an alloy it also counts how the atoms share the space.", "Our own script averages the atoms' charges, and gives any maximum of the density on a bond between two like atoms of a non-metal or metalloid to those atoms.", "Electrons between the atoms, as in an electride, count as an atom's unless the density has a maximum there.", "The remaining notes are on the crystal's structure and ground state.", "r²SCAN puts the magnetic metals Cr, Fe and Co too low in energy beside many of their compounds, so one that has been made can seem unstable, most of all where that element is among its competing phases."], "caution": "The crystal's structure or ground state is in some doubt; see the notes after the results.", "structure": {"cell": {"a": 9.092, "b": 3.951, "c": 8.036, "beta": 97.31}, "sites": [["Zr", "2a", 0, 0, 0], ["Zr", "4i", 0.3705, 0, 0.6145], ["Ti", "4i", 0.3238, 0, 0.2086], ["Co", "4i", 0.0813, 0, 0.6308], ["Co", "4i", 0.2944, 0, 0.9096]], "relaxed_in": "r²SCAN", "starting_structure": "a calculated one from the Alexandria database"}, "values": {"mean_charges_e": {"Zr": 1.35, "Ti": 1.08, "Co": -1.55}, "charges_of_unlike_sites_e": {"Zr1": 1.52, "Zr2": 1.27, "Co1": -1.61, "Co2": -1.5}, "mean_basin_volumes_Å3": {"Zr": 15.3, "Ti": 11.3, "Co": 18.7}}, "ground_state": {"method": "r²SCAN", "program": "our DFT code", "energy_above_hull_meV_per_atom": 163, "magnetic_order": "antiferromagnetic", "kind_of_order_is_decided_in_this_method": false}, "notes_on_the_results": {"notes": ["The remaining notes are on the crystal's structure and ground state.", "The magnetic order is undecided, since the lowest states are too close to rank with confidence. DFT often gives a metal weak moments that the real one lacks, so this one's may not be real."]}, "run_times": {"this_property": ["Our DFT code, r²SCAN single point with Bader charges (18 atoms, 392 k-points, spin-polarised): 4.4 min on 16 vCPUs (Intel Xeon)."]}}